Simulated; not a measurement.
{"formula": "Cs2SnSb2", "space_group": "Ibam", "property": "Mössbauer parameters", "of": {"nucleus": "119Sn"}, "method": {"name": "r²SCAN+rVV10", "program": "dft", "known_error": "In our tests its isomer shifts missed 27 measured ones by 0.12 mm/s on average, and its splittings were typically a quarter off, and too large for tin(II)."}, "notes": ["The parameters are for atoms at rest. Velocities are for the γ ray of 23.87 keV. The splitting has the sign of eQVzz, for the excited level's tabulated quadrupole moment Q of −132 mb (Stone, IAEA, INDC(NDS)-0833, 2021).", "The isomer shift is against CaSnO₃ or SnO₂, from the density at the nucleus by a straight line that is fitted to the measured shifts of 27 sites. How well it ranks similar crystals hasn't been tested.", "Spin–orbit coupling is left out, which can move the gradients at and beside Sn and Sb. In our tests it moved some heavy elements' by next to nothing, and Bi's in Bi₂Se₃ by over half.", "The remaining notes are on the crystal's structure and ground state.", "Without spin–orbit coupling, a narrow gap in r²SCAN+rVV10 of a compound of Sb, Te, Hg or Tl can be too wide as well as too narrow."], "values": {"sites": {"Sn": {"isomer_shift_mm_per_s": 1.89, "quadrupole_splitting_mm_per_s": -0.04, "Vzz_1e21_V_per_m2": 0.53, "asymmetry": 0.09, "Vzz_axis": "along a"}}}, "structure": {"cell": {"a": 8.05, "b": 15.502, "c": 7.447}, "sites": [["Cs", "8j", 0.1694, 0.358, 0], ["Sn", "4a", 0, 0, 0.25], ["Sb", "8j", 0.1768, 0.1037, 0]], "relaxed_in": "r²SCAN+rVV10", "starting_structure": "a calculated one, made by putting other elements into a structure from the Materials Project or the Crystallography Open Database and relaxing it with the learned potential PET-OMat"}, "ground_state": {"method": "r²SCAN+rVV10", "program": "dft", "energy_above_hull_meV_per_atom": 0, "magnetic_order": "none"}, "notes_on_the_results": {"notes": ["By Löwdin's projections, Sn's valence shell holds 1.34 s and 2.41 p electrons, of which the p orbital along the axis of Vzz holds 0.82 electrons, and the two across it 0.79 each on average. These counts move charge from anions to cations, so they compare only between sites with like neighbours, and to about 0.03 electron. In our tests an imbalance of under 0.2 electron followed the gradient poorly. In a few test crystals an s electron was worth about +3.6 mm/s of shift, and a p electron −0.4."]}, "run_times": {"this_property": ["r²SCAN+rVV10 single point with electric field gradients (10 atoms, 96 k-points): 36 s on 4 vCPUs (Intel Xeon).", "r²SCAN+rVV10 single point (10 atoms, 96 k-points): 26 s on 4 vCPUs (AMD EPYC).", "Together these used 4.1 vCPU-minutes."]}}